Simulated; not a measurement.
{"formula": "Ca(SH)Cl", "space_group": "C2/m", "property": "one free layer's structure and bands, and the energy to peel it off the crystal", "method": {"name": "r²SCAN+rVV10, with HSE06 for the gap that is marked so", "program": "dft", "known_error": "In our tests its exfoliation energies lay within the wide scatter of measurements for three crystals and 35% under the one measurement for a fourth, the gaps of 11 monolayers were on average a fifth narrower than tunnelling spectra give on a substrate (which itself narrows them), and the ionisation energies of three dichalcogenides were within 0.15 eV of the usual values on a substrate, so that with the narrow gaps their affinities came out 0.4 to 0.6 eV too large, while wide-gap BN's ionisation energy was 1.5 eV too small. Those tests were all without HSE06."}, "notes": ["The layers touch through hydrogen atoms and may be held by hydrogen bonds, which hold none of the crystals in our tests.", "The layer's values leave out spin–orbit coupling.", "The shortest contact between the crystal's layers is H–H.", "The layer was relaxed with about 14 Å of vacuum between its images, keeping its symmetry, and wasn't tested for distortions or unstable vibrations. Its cell is converged to about 0.3% by its stress, with any steps made between relaxations in fixed cells.", "The space group and the ground state are the bulk crystal's, as are the sizes of the errors in the later notes, though their warnings about the method hold for the layer too.", "The remaining notes are on the crystal's structure and ground state.", "The gap in r²SCAN+rVV10 is typically 20 to 30% too narrow, by our tests."], "caution": "Some of these results are doubtful; see the notes after them.", "values": {"exfoliation_energy_meV_per_Å2": 10.4, "exfoliation_energy_meV_per_atom": 40, "exfoliation_energy_from_a_better_stacking_meV_per_Å2": 12.2, "layer_band_gap_eV": 4.56, "layer_gap_is_direct": null, "layer_least_direct_gap_eV": 4.58, "layer_least_direct_gap_at": "Γ", "layer_band_gap_hse06_eV": 5.42, "layer_ionisation_energy_eV": 6.18, "layer_electron_affinity_eV": 1.61, "layer_magnetic_order": "none", "layer_thickness_between_outermost_nuclei_Å": 5.32, "layer_strain_when_freed_percent": {"least": -0.1, "greatest": 0.3}, "layer_spacing_in_the_crystal_Å": 6.02, "shortest_contact_between_layers_Å": 2.57}, "structure": {"free_layer": {"layer_group_in_its_standard_setting": "p2_1/m11", "cell": {"a": 4.178, "b": 7.321, "gamma": 90.0}, "columns": ["element", "x", "y", "height_Å"], "atoms": [["Ca", 0.75, 0.2387, -0.038], ["Ca", 0.25, 0.7613, 0.038], ["H", 0.75, 0.597, -2.659], ["H", 0.25, 0.403, 2.659], ["S", 0.75, 0.5818, -1.324], ["S", 0.25, 0.4182, 1.324], ["Cl", 0.25, 0.079, -1.424], ["Cl", 0.75, 0.921, 1.424]], "relaxed_in": "r²SCAN+rVV10"}, "bulk_crystal": {"cell": {"a": 12.333, "b": 4.166, "c": 7.327, "beta": 102.36}, "sites": [["Ca", "4i", 0.2417, 0, 0.2378], ["H", "4i", 0.4737, 0, 0.6602], ["S", "4i", 0.3626, 0, 0.6121], ["Cl", "4i", 0.1347, 0, 0.8693]], "relaxed_in": "r²SCAN+rVV10", "starting_structure": "a calculated one, made by putting other elements into a structure from the Materials Project or the Crystallography Open Database and relaxing it with the learned potential PET-OMat"}}, "ground_state": {"method": "r²SCAN+rVV10", "program": "dft", "energy_above_hull_meV_per_atom": 51, "magnetic_order": "none"}, "notes_on_the_results": {"notes": ["By an estimate from runs of rigid layers, whose atoms were then relaxed, the crystal would gain 1.8 meV/Å² by sliding its layers to another stacking.", "The layer's gap comes out indirect, with its valence top at Γ and its conduction bottom at a point 0.9 of the way from Γ to S, but by under 0.1 eV, too little for the method to settle.", "In HSE06, by the DFT code, at the same positions and without spin–orbit coupling, the layer's gap is 5.42 eV, direct or nearly so. The crystal's gap in HSE06 is 5.02 eV."]}, "run_times": {"this_property": ["r²SCAN+rVV10 single point, 14 runs (8 atoms): from 12 s (120 k-points) to 20 s (24 k-points, cell with vacuum) on 4 vCPUs (Intel Xeon), summing to 3.4 min.", "r²SCAN+rVV10 relaxation in a fixed cell, 8 runs (8 atoms): from 7 s (24 k-points, cell with vacuum, 3 steps) to 18 s (120 k-points, 8 steps) on 16 vCPUs (Intel Xeon), summing to 1.7 min.", "r²SCAN+rVV10 single point with band energies, 3 runs (8 atoms, 24 k-points, cell with vacuum): from 12 s (bands at 30 k-points) to 15 s (bands at 51 k-points) on 16 vCPUs (Intel Xeon), summing to 39 s.", "HSE06 single point with band energies, 2 runs (8 atoms): 9 s (36 k-points, bands at 1 k-point) and 18 s (15 k-points, bands at 2 k-points, cell with vacuum) on 16 vCPUs (Intel Xeon).", "Together these used 58 vCPU-minutes."]}}